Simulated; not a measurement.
{"formula": "La6Pd13Zn4", "space_group": "Im-3m", "property": "Bader charges", "method": {"name": "r²SCAN, with Bader's analysis of the density", "program": "our DFT code", "known_error": "In our tests on over 100 crystals, our DFT code's and VASP's mean charges of an element differed by 0.01 e in the median, and by about 0.3 e at most, in perchlorates, where our DFT code's match a calculation with all the electrons."}, "notes": ["Sites are numbered by element in the order of the structure's list, and are given only where an element's atoms differ by 0.05 e or more.", "A Bader charge is not an oxidation state: in a salt it's usually smaller, and in an alloy it also counts how the atoms share the space.", "Our own script averages the atoms' charges, and gives any maximum of the density on a bond between two like atoms of a non-metal or metalloid to those atoms.", "Electrons between the atoms, as in an electride, count as an atom's unless the density has a maximum there."], "values": {"mean_charges_e": {"La": 1.5, "Pd": -0.73, "Zn": 0.13}, "charges_of_unlike_sites_e": {"Pd1": -1.61, "Pd2": -0.66}, "mean_basin_volumes_Å3": {"La": 21.2, "Pd": 20.5, "Zn": 16.0}}, "structure": {"cell": {"a": 9.713}, "sites": [["La", "12e", 0.3046, 0, 0], ["Pd", "2a", 0, 0, 0], ["Pd", "24h", 0, 0.3286, 0.3286], ["Zn", "8c", 0.25, 0.25, 0.25]], "relaxed_in": "r²SCAN", "starting_structure": "a calculated one from the Materials Project"}, "ground_state": {"method": "r²SCAN", "program": "our DFT code", "energy_above_hull_meV_per_atom": 0, "magnetic_order": "none"}, "run_times": {"this_property": ["Our DFT code, r²SCAN single point with Bader charges (23 atoms, 6×6×6 k-mesh): 66 s on 4 vCPUs (AMD EPYC)."]}}